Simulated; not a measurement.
{"formula": "BaGe2", "space_group": "Pnma", "property": "point defect", "of": {"defect": "As on Ge's site", "site": ["Ge", "4c", 0.1955, 0.25, 0.4608]}, "method": {"name": "HSE06 supercell at one k-point, with the atoms held where r²SCAN left them after a search in PBEsol, and corrected for its size", "program": "VASP 6.6.1, with our DFT code for the band gap and the permittivities, and pydefect 0.10.1 for the correction", "known_error": "Twenty donors' levels were 0.13 eV from measured ones on average, but the eight deeper than 0.1 eV were 0.3 off and the worst 1.2."}, "notes": ["Only the nearest neighbours are listed, so longer bonds may be left out."], "caution": "Some of these results are doubtful; see the notes after them.", "values": {"host_band_gap_eV": 0.99, "stable_charges": [1, 0, -1], "transition_levels": [{"charges": "+1/0", "above_valence_band_eV": null, "below_conduction_band_eV": null}, {"charges": "0/-1", "above_valence_band_eV": null, "below_conduction_band_eV": null}]}, "structure": {"cell": {"a": 9.181, "b": 6.844, "c": 11.704}, "sites": [["Ba", "4c", 0.0137, 0.25, 0.1918], ["Ba", "4c", 0.3457, 0.25, 0.9057], ["Ge", "4c", 0.1955, 0.25, 0.4608], ["Ge", "4c", 0.422, 0.25, 0.5908], ["Ge", "8d", 0.1933, 0.0647, 0.6482]], "relaxed_in": "r²SCAN", "starting_structure": "a calculated one from the Materials Project"}, "ground_state": {"method": "r²SCAN", "program": "our DFT code", "energy_above_hull_meV_per_atom": 0, "magnetic_order": "none"}, "notes_on_the_results": {"notes": ["Charges from +1 to −1 were calculated, in a supercell of 48 atoms whose images lie 11.5 Å apart. There, at one mean-value k-point, away from Γ, VASP relaxed 14 defect structures with PBEsol, and then, with r²SCAN, the best at each charge that the defect held. A relaxation stops, often at its first step in the second functional, once it is predicted to gain under 4 meV more in the first or 8 meV in the second, and that gain is counted. One that runs out of steps may have up to 50 meV left. The size correction (after Kumagai and Oba) uses a static permittivity of 18.2 to 19.6 by axis. Of three sites it is on the one that is lowest at a charge of +1, by 0.08 and 0.12 eV in PBEsol. Its other charges were started only there, and on another site its levels may differ.", "VASP then ran HSE06 on three of the defect's structures and on the perfect cell, with the atoms held. Those are the states that were stable in r²SCAN or might become so, and the hybrid hasn't tested any other charge. The valence-band top is the perfect cell's highest level, moved by r²SCAN's step from its k-point to the true top, and the gap of 1.0 eV is HSE06's by our DFT code.", "A carrier is widely spread in the hybrid. In so small a cell its exchange with itself and the size correction then make its level too deep, so that isn't settled.", "As the Fermi level rises through the gap, the defect's charge goes from +1 to 0, then −1. (+1/0) isn't settled, and came out 0.88 eV above the valence-band top and 0.11 eV below the conduction-band bottom. (0/−1) isn't settled, and came out 0.96 eV above the valence-band top and 0.04 eV below the conduction-band bottom.", "Counting from the valence-band top, the study from r²SCAN's energies, in the same gap, has (+1/−1) at 0.88 eV.", "At a charge of +1, it has 3 Ge at 2.51 to 2.59 Å, where Ge had 3 Ge at 2.53 to 2.58 Å. At a charge of 0, with one unpaired electron, it has 3 Ge at 2.52 to 2.60 Å, where Ge had 3 Ge at 2.53 to 2.58 Å. At a charge of −1, it has 2 Ge at 2.54 to 2.60 Å, where Ge had 3 Ge at 2.53 to 2.58 Å (of which 1 Ge is now 3.24 Å away), and lies 0.3 Å off the site.", "At a charge of 0 a carrier has a wide orbital, which in so small a cell gains up to 0.09 eV too much by exchange with itself, so it may be bound that much less.", "The remaining notes are on the crystal's structure and ground state.", "At its size, the gap in r²SCAN is typically 20 to 40% too narrow, by our tests, and can be under half the real one."]}, "run_times": {"this_property": ["Our DFT code, r²SCAN single point (24 atoms, 18 k-points): 90 s on 4 vCPUs (AMD EPYC 7R43).", "Our DFT code, HSE06 single point with band energies (24 atoms, 18 k-points, bands at 3 k-points): 4.5 min on 32 vCPUs (AMD EPYC).", "Our DFT code, r²SCAN single point with band energies (24 atoms, 32 k-points, bands at 4 k-points): 45 s on 4 vCPUs (Intel Xeon 6975P-C).", "Our DFT code, r²SCAN DFPT Γ-point phonons, permittivity and Born charges with their ground state (24 atoms, 36 k-points, further k-points of its own for the field's response): 10 min on 16 vCPUs (AMD EPYC).", "pydefect, finite-size charge corrections, 16 runs: 2 to 3 s each on 4 vCPUs (AMD EPYC), summing to 34 s.", "Its runs, timed or not, include those on the perfect crystal, and the semilocal search for the defect's structures."]}}